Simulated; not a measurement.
{"formula": "HfO2", "space_group": "P4_2/mnm", "property": "doping limits", "method": {"name": "r²SCAN supercells of the charged native defects, at one k-point, corrected for their size, and set against HSE06's band edges", "program": "VASP 6.6.1, with our DFT code for the band edges and the permittivity, and pydefect 0.10.1 for the correction", "known_error": "Where two crystals' limits differed by 0.75 eV or more, the one with the lower value had reached the higher measured carrier density in 26 of 26 p-type pairs, mostly against three oxides, and 36 of 47 n-type ones, and in wide gaps the limits can be too hopeful by 0.7 eV or more."}, "notes": ["The limits are from vacancies of Hf and O; interstitial Hf and O; the antisites O on Hf and Hf on O. Net charges are in brackets, with any spin. With its electrons paired, each is taken at its usual charges, or, if it has none, at growing charges of both signs, up to one that is too great for it, and beyond 4 only as far as its ions' full charges lead. Unpaired electrons are tried where one of those states has a level for them. A listed state needn't be the defect's stable one anywhere in the gap, and at a high charge may include carriers that the host traps beside it. The supercell has 72 atoms, and its images lie 9.7 Å apart. There, at one mean-value k-point, away from Γ, VASP relaxed 40 defect structures with PBEsol, and then, with r²SCAN, each defect's best at each charge that it held. A relaxation stops, often at its first step in the second functional, once it is predicted to gain under 4 meV more in the first or 8 meV in the second, and that gain is counted. One that runs out of steps may have up to 50 meV left. The size correction (after Kumagai and Oba) uses a static permittivity of 25 to 29 by axis.", "A limit is the Fermi level at which the first of these native defects costs nothing, and says nothing of whether a dopant dissolves or is shallow.", "The remaining notes are on the crystal's structure and ground state.", "The gap in r²SCAN is typically 20 to 30% too narrow, by our tests."], "caution": "Some of these results are doubtful; see the notes after them.", "structure": {"cell": {"a": 4.838, "c": 3.22}, "sites": [["Hf", "2a", 0, 0, 0], ["O", "4f", 0.3051, 0.3051, 0]], "relaxed_in": "r²SCAN", "starting_structure": "a calculated one from the Materials Project"}, "values": {"host_band_gap_eV": 5.63, "p_type_limit_above_valence_band_eV": 0.84, "n_type_limit_below_conduction_band_eV": 0.06, "growth_for_these_limits": "the best for each doping", "are_only_lower_bounds": true}, "ground_state": {"method": "r²SCAN", "program": "our DFT code", "energy_above_hull_meV_per_atom": 41, "magnetic_order": "none"}, "notes_on_the_results": {"notes": ["Aligned by the mean electrostatic potential, HSE06's valence-band top lies 0.69 eV below r²SCAN's, and its conduction-band bottom 0.47 eV above r²SCAN's, whose gap is 4.47 eV with the supercell's settings. These values leave out spin–orbit coupling, which hardly changes the ground state's gap. HSE06 can make a gap this wide too narrow, and both limits too hopeful. In our tests the limits were up to 0.7 eV too hopeful in main-group oxides and nitrides, and the gaps fell shortest in salts, while those of titanates and a tantalate were about right. The chemical potentials are bounded by the crystal's competing phases, calculated in our DFT code with r²SCAN at 0 K, and by O₂ at 1000 K and 1 bar, with free energies from CODATA and the NIST-JANAF tables. Any lower form of its own formula is ignored.", "p-type limit: 0.84 eV, counted from the valence-band top into the gap. With the Fermi level there, interstitial Hf (4+) costs nothing. This is in the growth that favours p-type doping most, with chemical potentials, counted from the elements at 0 K, of −9.08 eV for Hf and −1.10 eV for O, in equilibrium with O₂ gas at 1000 K and 1 bar.", "In that growth, with the Fermi level at the valence-band top, the formation energies, in the order in which the donors would pin it, are −3.36 eV for interstitial Hf (4+), −1.01 eV for the O vacancy (2+), −2.28 eV for Hf on O (6+), −0.38 eV for Hf on O (5+, spin 1/2), 0.44 eV for interstitial Hf (3+, spin 1/2), 2.34 eV for Hf on O (4+), 5.71 eV for Hf on O (3+, spin 1/2), 2.20 eV for the O vacancy (+, spin 1/2), 9.55 eV for Hf on O (2+) and 13.64 eV for Hf on O (+, spin 1/2). Interstitial Hf (4+) has 6 O at 1.99 to 2.09 Å.", "n-type limit: 0.06 eV, counted from the conduction-band bottom into the gap. With the Fermi level there, the Hf vacancy (4−) costs nothing. By HSE06's edges that is too near the edge to tell whether n-type doping is hindered. This is in the growth that favours n-type doping most, with chemical potentials, counted from the elements at 0 K, of −0.08 eV for Hf and −5.60 eV for O, in equilibrium with solid Hf₃O (structure by analogy). The limit depends on how stable solid Hf₃O really is, for which only a predicted structure was used.", "In that growth, with the Fermi level at the conduction-band bottom, the formation energies, in the order in which the acceptors would pin it, are −0.22 eV for the Hf vacancy (4−), −0.07 eV for interstitial O (3−, spin 1/2), 0.24 eV for interstitial O (2−), 2.49 eV for Hf on O (4−), 4.50 eV for O on Hf (6−), 4.72 eV for O on Hf (5−, spin 1/2), 3.02 eV for Hf on O (3−, spin 1/2), 3.46 eV for Hf on O (2−), 7.79 eV for O on Hf (4−), 10.27 eV for O on Hf (3−, spin 1/2), 4.08 eV for Hf on O (−, spin 1/2), 4.09 eV for interstitial O (−, spin 1/2), 14.27 eV for O on Hf (2−) and 18.31 eV for O on Hf (−, spin 1/2). Around the Hf vacancy (4−), its 6 nearest O (at first 2.09 Å away) move about 0.2 Å outwards.", "O on Hf (2+) and O on Hf (+) are left out, since each doesn't hold that charge here, and takes electrons from the valence band or from distant atoms. Whether a defect holds a charge was tested only in PBEsol or r²SCAN, so a state that is left out might be held with the Fermi level between r²SCAN's band edge and HSE06's. One of the runs for O on Hf (6−) gave no usable energy, so a cheaper form may have been missed.", "A self-trapped electron in the perfect crystal, which isn't counted here, costs nothing with the Fermi level 0.15 eV below the conduction-band bottom, so by this method it pins the Fermi level there first.", "The remaining notes are on the crystal's structure and ground state.", "The crystal lies 41 meV per atom above another structure of this formula, a measured one (COD 1528988) in space group P2_1/c."]}, "run_times": {"this_property": ["Our DFT code, r²SCAN single point (6 atoms, 175 k-points): 6 s on 4 vCPUs (Intel Xeon).", "Our DFT code, HSE06 single point with band energies (6 atoms, 64 k-points, bands at 1 k-point): 12 s on 16 vCPUs (Intel Xeon).", "Our DFT code, r²SCAN single point with band energies (6 atoms, 250 k-points, bands at 4 k-points): 4 s on 4 vCPUs (Intel Xeon).", "Our DFT code, r²SCAN DFPT Γ-point phonons, permittivity and Born charges with their ground state (6 atoms, 175 k-points, further k-points of its own for the field's response): 26 s on 4 vCPUs (Intel Xeon).", "pydefect, finite-size charge corrections, 65 runs: 1 to 3 s each on 4 vCPUs, summing to 2.2 min.", "Its runs, timed or not, include those on the perfect crystal, and any on an element, but not those behind its hull of competing phases."]}}